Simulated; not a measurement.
{"formula": "LaMnS3", "space_group": "Pnma", "property": "relaxed structure and formation energy", "method": {"name": "r²SCAN", "program": "dft", "known_error": "On magnetic metals in our tests, it missed measured formation enthalpies by 0.08 eV per atom and volumes by 2% on average. Its competing phases and elements may have used one too. Put on one zero, their energies agreed within 0.13 meV per atom in nine of ten, but about one magnetic run in fifty ended in another state."}, "notes": ["A learned potential took the relaxation's first steps, and DFT finished it. No distortion of lower symmetry was looked for, except any that an order of spins or orbitals brings, so the crystal may be unstable against one.", "The hull is built from a list of measured and predicted phases of these elements, in the same method. Most of those were relaxed by a learned potential and then loosely by DFT, which in a few left the potential's cell as it was.", "In our tests the cohesive energies of 22 transition metals missed by 0.4 eV per atom on average, and a compound carries its elements' errors in proportion.", "A label such as S1 counts that element's sites, in the structure's order.", "Our list of phases has no other structure of this formula, so none was compared.", "r²SCAN can give a metal moments that are too large, or that the real one lacks, and can choose the wrong order."], "caution": "Some of these results are doubtful; see the notes after them.", "structure": {"cell": {"a": 7.936, "b": 3.928, "c": 13.03}, "sites": [["La", "4c", 0.0804, 0.25, 0.1676], ["Mn", "4c", 0.3482, 0.25, 0.947], ["S", "4c", 0.2074, 0.25, 0.7897], ["S", "4c", 0.3387, 0.25, 0.5089], ["S", "4c", 0.4736, 0.25, 0.1077]], "relaxed_in": "r²SCAN", "before_relaxation": {"source": "a calculated one from the Open Quantum Materials Database", "space_group": "Pnma", "cell": {"a": 7.818, "b": 3.886, "c": 13.098}, "sites": [["La", "4c", 0.0879, 0.25, 0.1698], ["Mn", "4c", 0.3425, 0.25, 0.9458], ["S", "4c", 0.1992, 0.25, 0.7878], ["S", "4c", 0.3406, 0.25, 0.5049], ["S", "4c", 0.4769, 0.25, 0.1085]]}}, "values": {"formation_energy_eV_per_atom": -1.698, "energy_above_hull_meV_per_atom": 40, "cohesive_energy_eV_per_atom": 4.9, "band_gap_eV": 0.0, "states_at_fermi_level_per_eV_per_atom": 0.09, "unenhanced_sommerfeld_coefficient_mJ_per_K2_per_mol_of_atoms": 0.22, "density_g_per_cm3": 4.74, "volume_Å3_per_atom": 20.31, "magnetic_order": "antiferromagnetic", "kind_of_order_is_decided_in_this_method": true, "net_moment_μB_per_formula_unit": 0.0, "dimensions_of_bonding": 3, "is_polar": false, "nearest_neighbours_Å": {"Mn–S": 2.32, "La–S": 2.92}, "neighbours": {"La": "9 S at 2.92 to 3.22 Å", "Mn": "6 S at 2.32 to 2.59 Å [MnS₆ octahedron, uneven bonds, angles 80 to 102°]", "S1": "1 Mn at 2.33 Å and 4 La (2 at 3.04 and 2 at 3.06 Å)", "S2": "2 Mn at 2.59 Å (99° apart) and 3 La (2 at 2.92 and 1 at 2.99 Å)", "S3": "3 Mn (1 at 2.32 and 2 at 2.52 Å) and 2 La at 3.05 and 3.22 Å"}, "shortest_distances_of_other_pairs_Å": {"Mn–Mn": 3.4, "La–Mn": 3.57, "La–La": 3.93}, "lowest_mixture_of_other_formulas": [{"formula": "LaS2", "space_group": "Pnma", "share_of_atoms": 0.6, "formation_energy_eV_per_atom": -2.15, "structure_is_from": "the Materials Project"}, {"formula": "MnS", "space_group": "F-43m", "share_of_atoms": 0.4, "formation_energy_eV_per_atom": -1.12, "structure_is_from": "the Materials Project"}], "energy_above_that_mixture_meV_per_atom": 40}, "notes_on_the_results": {"notes": ["The states at the Fermi level are averaged over about 0.1 eV. Its bands overlap so little that this average may be what gives it most of them, so they and the Sommerfeld coefficient are only rough.", "Through its 9 S, La shares faces with 4 La and 1 Mn, edges with 2 La and 4 Mn, and corners with 4 La and 5 Mn. Through its 6 S, Mn shares a face with 1 La, edges with 4 La and 4 Mn, and corners with 5 La.", "The formation energy is relative to double hcp La, antiferromagnetic δ-Mn (lower in r²SCAN than its usual form) and orthorhombic S₈.", "The MnS in the mixture lies 45 meV per atom below its usual form, which is in space group Fm-3m (COD 9008675).", "The relaxed crystal is itself among the listed phases, one built by analogy with a form of LaCrS₃.", "Against the structure on which the magnetic orders were first compared, the lowest one's relaxation shifts atoms by up to 0.05 Å.", "It has no gap, as the valence and conduction bands overlap, by at least 0.12 eV.", "Its bands, in r²SCAN, touch or overlap only slightly, and that functional can close a real gap."]}, "run_times": {"relaxation_and_ground_state": ["The learned potential PET-OMat, first guess at the structure, which DFT may not use (20 atoms): 11 s on 4 vCPUs (AMD EPYC).", "r²SCAN single point (20 atoms, 24 k-points, spin-polarised): 20 s on 4 vCPUs (AMD EPYC).", "r²SCAN single point, 19 runs (spin-polarised): from 12 s (20 atoms, 150 k-points, light settings) to 80 s (80 atoms, 32 k-points, light settings) on 16 vCPUs (AMD EPYC), summing to 11 min.", "r²SCAN relaxation, 5 runs (spin-polarised): from 35 s (20 atoms, 120 k-points, 6 steps) to 89 s (20 atoms, 120 k-points, 7 steps) on 16 vCPUs (AMD EPYC), summing to 6.0 min.", "r²SCAN single point with band energies, 3 runs (20 atoms, 224 k-points, spin-polarised): from 62 s (bands at 7 k-points) to 2.8 min (bands at 132 k-points) on 16 vCPUs (AMD EPYC), summing to 5.2 min.", "Together these used 6.0 vCPU-hours."]}}